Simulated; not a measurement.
{"formula": "Y3Al5O12", "space_group": "Ia-3d", "property": "surface energy and band edges", "of": {"face": "(1 1 0)", "termination": "half a plane of Al, with O at 0.17 Å beneath it as cut"}, "method": {"name": "r²SCAN on a slab, with HSE06 for the band edges that are marked so", "program": "dft", "known_error": "In our tests on ten faces, ionisation energies were on average 0.4 eV off in HSE06 and 0.8 in r²SCAN, and up to 1.1 and 1.7 too low (MgO), and seven faces' affinities 0.3 and 0.4 eV off on average, and up to 0.9 and 1.2; the surface energy is untested."}, "notes": ["The band edges are the crystal's own, and leave out the face's states in the gap.", "The cut leaves half of one plane on each side, and a face that ends in a whole plane can have very different values.", "The cut breaks 15.7 Al–O (1.77 to 1.92 Å) and 7.8 Y–O (2.31 to 2.44 Å) bonds per nm², for the two new faces together.", "The slab is bare and stoichiometric. A learned potential (PET-OMat) chose its cut and starting positions, from which r²SCAN relaxed it, with its middle held. A reconstruction may have been missed.", "The remaining notes are on the crystal's structure and ground state.", "The gap in r²SCAN is typically 20 to 30% too narrow, by our tests."], "caution": "Some of these results are doubtful; see the notes after them.", "structure": {"cell": {"a": 12.01}, "sites": [["Y", "24c", 0.125, 0, 0.25], ["Al", "16a", 0, 0, 0], ["Al", "24d", 0.375, 0, 0.25], ["O", "96h", 0.0307, 0.0504, 0.6489]], "relaxed_in": "r²SCAN", "starting_structure": "a measured one from the Crystallography Open Database", "slab": {"atoms": 240, "thickness_A": 25.5, "surface_cell": {"a": 10.4, "b": 10.4, "gamma": 109.5}}}, "values": {"surface_energy_J_per_m2": 2.24, "ionisation_energy_eV": 7.12, "electron_affinity_eV": 2.02, "ionisation_energy_hse06_eV": 7.89, "electron_affinity_hse06_eV": 1.64, "gap_at_face_eV": 3.15, "filled_surface_states_above_valence_top_eV": 1.29, "empty_surface_states_below_conduction_bottom_eV": 0.65, "tensile_surface_stress_averaged_over_directions_N_per_m": -0.6, "outer_atoms_move_out_from_slab_middle_A": {"Al": {"least": -1.4, "greatest": -0.39}}}, "ground_state": {"method": "r²SCAN", "program": "dft", "energy_above_hull_meV_per_atom": 0, "magnetic_order": "none"}, "notes_on_the_results": {"notes": ["Relaxing forms new Al–O bonds of 1.78 Å in place of severed ones.", "It moves O atoms by up to 1.8 Å, so the values are of a face that has rearranged, and may no longer end as it was cut.", "Another cut of this face, which the learned potential puts about as low or lower, wasn't calculated to the end or failed a check."]}, "run_times": {"this_property": ["The learned potential PET-OMat, first guess at the structure, which DFT may not use (80 atoms): 10 s on 4 vCPUs (AMD EPYC).", "The learned potential PET-OMat, screening and relaxations of candidate slabs, 4 runs: from 11 s (at most 128 atoms) to 9.6 min (at most 200 atoms, 2 faces) on 16 vCPUs, summing to 16 min.", "r²SCAN single point, 11 runs: from 50 s (160 atoms, 1 k-point, cell with vacuum) to 20 min (240 atoms, 4 k-points, cell with vacuum) on 16 vCPUs, summing to 73 min.", "r²SCAN single point, 2 runs (80 atoms): 26 s (16 k-points) and 42 s (12 k-points) on 4 vCPUs (AMD EPYC).", "r²SCAN single point, 3 runs (240 atoms, cell with vacuum): from 68 min to 3.1 h (both of those: 36 k-points) on 32 vCPUs, summing to 5.9 h.", "r²SCAN relaxation in a fixed cell, 4 runs (4 k-points, cell with vacuum): from 9.7 min (160 atoms, 8 steps) to 44 min (240 atoms, 8 steps) on 16 vCPUs (AMD EPYC), summing to 94 min.", "r²SCAN single point with band energies, 2 runs (240 atoms, 4 k-points, bands at 14 k-points, cell with vacuum): 31 to 46 min each on 16 vCPUs.", "r²SCAN single point with band energies (80 atoms, 2×2×2 k-mesh, bands at 1 k-point): 28 s on 4 vCPUs (AMD EPYC).", "HSE06 single point, 2 runs: 4.7 min (80 atoms, 2×2×2 k-mesh) and 6.6 min (160 atoms, 1 k-point, cell with vacuum) on 16 vCPUs (Intel Xeon).", "HSE06 single point (160 atoms, 4 k-points, cell with vacuum): 58 min on 32 vCPUs (Intel Xeon).", "Together these used 294 vCPU-hours.", "These runs were for 4 cuts of its faces together."]}}